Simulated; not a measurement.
{"formula": "NpBe2Si2", "space_group": "P4/nmm", "property": "relaxed structure and formation energy", "method": {"name": "r²SCAN", "program": "dft", "known_error": "On compounds of Pa to Cm in our tests, with or without rVV10, it missed over 50 measured formation enthalpies by 0.07 to 0.08 eV per atom and 147 volumes by 2.2% on average. Its competing phases and elements may have used any of our builds."}, "notes": ["A learned potential took the relaxation's first steps, and DFT finished it. No distortion of lower symmetry was looked for, except any that an order of spins or orbitals brings, so the crystal may be unstable against one.", "In our tests the cohesive energies of Th to Cm missed by up to 1 eV per atom.", "The states at the Fermi level are averaged over about 0.1 eV.", "A label such as Be1 counts that element's sites, in the structure's order.", "The formation energy is relative to α-Np, hcp Be and diamond Si.", "Our list of phases has no other structure of this formula, so none was compared.", "A partly filled 5f shell has several states in r²SCAN, and a calculation can end in one that is up to 0.1 eV per atom above the lowest, with another gap and another ranking of the magnetic orders. In our tests, r²SCAN's volumes for metals with moments on uranium, plutonium or americium ran from 6% too small to 15% too large.", "The moments on neptunium are the spins alone, without the orbital moment, which opposes the spin and is usually as large or larger. The real moments on neptunium, and their order, may be quite different, and in many such metals they vanish.", "Neptunium has no stable isotope, so this crystal is radioactive.", "DFT can miss strong correlation in the 5f bands of neptunium, so the real states at the Fermi level may be quite different.", "r²SCAN can give a metal moments that are too large, or that the real one lacks, and can choose the wrong order."], "caution": "Some of these results are doubtful; see the notes after them.", "structure": {"origin_choice": 2, "cell": {"a": 3.928, "c": 9.301}, "sites": [["Np", "2c", 0.25, 0.25, 0.2511], ["Be", "2a", 0.75, 0.25, 0], ["Be", "2c", 0.25, 0.25, 0.6278], ["Si", "2b", 0.75, 0.25, 0.5], ["Si", "2c", 0.25, 0.25, 0.8696]], "relaxed_in": "r²SCAN", "before_relaxation": {"source": "a calculated one from the Open Quantum Materials Database", "space_group": "P4/nmm", "origin_choice": 2, "cell": {"a": 3.88, "c": 9.335}, "sites": [["Np", "2c", 0.25, 0.25, 0.252], ["Be", "2a", 0.75, 0.25, 0], ["Be", "2c", 0.25, 0.25, 0.6295], ["Si", "2b", 0.75, 0.25, 0.5], ["Si", "2c", 0.25, 0.25, 0.868]]}}, "values": {"formation_energy_eV_per_atom": -0.338, "energy_above_hull_meV_per_atom": 16, "cohesive_energy_eV_per_atom": 4.6, "band_gap_eV": 0.0, "states_at_fermi_level_per_eV_per_atom": 0.33, "unenhanced_sommerfeld_coefficient_mJ_per_K2_per_mol_of_atoms": 0.78, "density_g_per_cm3": 7.2, "volume_Å3_per_atom": 14.35, "magnetic_order": "ferromagnetic", "kind_of_order_is_decided_in_this_method": false, "net_moment_μB_per_formula_unit": 3.98, "formation_energy_with_spin_orbit_eV_per_atom": -0.323, "band_gap_with_spin_orbit_eV": 0.0, "states_at_fermi_level_with_spin_orbit_per_eV_per_atom": 0.33, "dimensions_of_bonding": 3, "is_polar": false, "nearest_neighbours_Å": {"Be–Si": 2.25, "Np–Si": 3.0}, "neighbours": {"Np": "8 Si (4 at 3.00 and 4 at 3.04 Å) and 8 Be (4 at 3.00 and 4 at 3.05 Å) [1 more Si at 3.55 Å]", "Be1": "4 Si at 2.31 Å, 4 Be at 2.78 Å and 4 Np at 3.05 Å", "Be2": "5 Si (1 at 2.25 and 4 at 2.30 Å) and 4 Np at 3.00 Å", "Si1": "4 Be at 2.30 Å, 4 Si at 2.78 Å and 4 Np at 3.04 Å [distorted cuboctahedron]", "Si2": "5 Be (1 at 2.25 and 4 at 2.31 Å) and 4 Np at 3.00 Å [1 more Np at 3.55 Å]"}, "shortest_distances_of_other_pairs_Å": {"Np–Np": 3.93}, "lowest_mixture_of_other_formulas": [{"formula": "Np2BeSi3", "space_group": "Fmmm", "share_of_atoms": 0.528, "formation_energy_eV_per_atom": -0.573, "structure_is_from": "Alexandria"}, {"formula": "NpBe13", "space_group": "Fm-3c", "share_of_atoms": 0.336, "formation_energy_eV_per_atom": -0.151, "structure_is_from": "the Materials Project"}, {"formula": "Si", "share_of_atoms": 0.136}], "energy_above_that_mixture_meV_per_atom": 16}, "notes_on_the_results": {"notes": ["The values with spin–orbit coupling rest on a further run, with no atom moved and the spins started along c. All the others leave it out. With Pa to Cm we haven't tested the coupling's effect on the formation energy against measurement, and it can differ much between functionals and between programs. The coupling's change in the states at the Fermi level is only rough, above all near a band's edge, since its tetrahedra aren't corrected for the bands' curvature.", "The hull is built from a list of measured and predicted phases of these elements, in the same method. Most of those were relaxed by a learned potential and then loosely by DFT, which in a few left the potential's cell as it was. Where a further search of such a phase's structure and magnetic order ended lower and lowers the hull, that result counts.", "The relaxed crystal is itself among the listed phases, one from OQMD.", "The magnetic order is undecided, since an order that lay near or below parallel spins in rougher runs has no final run on this structure.", "A distortion to a lower symmetry strains the crystal by up to 0.3%, which is averaged out in the structure that is given."]}, "run_times": {"relaxation_and_ground_state": ["The learned potential PET-OMat, first guess at the structure, which DFT may not use (10 atoms): 9 s on 4 vCPUs (Intel Xeon).", "r²SCAN single point, 4 runs (10 atoms, spin-polarised): from 21 s (72 k-points) to 83 s (600 k-points) on 4 vCPUs (Intel Xeon), summing to 3.4 min.", "r²SCAN single point, 9 runs (spin-polarised): from 22 s (20 atoms, 128 k-points, light settings) to 2.0 min (20 atoms, 300 k-points) on 16 vCPUs (Intel Xeon), summing to 6.4 min.", "r²SCAN relaxation, 5 runs (spin-polarised): from 58 s (10 atoms, 294 k-points, 7 steps) to 3.3 min (20 atoms, 300 k-points, 3 steps) on 16 vCPUs (Intel Xeon), summing to 11 min.", "r²SCAN single point with band energies (10 atoms, 600 k-points, bands at 271 k-points, spin-polarised): 82 s on 16 vCPUs (Intel Xeon).", "r²SCAN single point with density of states (10 atoms, 128 k-points, 1,024-point k-mesh for the density of states, spin-polarised): 24 s on 16 vCPUs (Intel Xeon).", "r²SCAN+SOC single point with density of states (10 atoms, 128 k-points, 1,024-point k-mesh for the density of states): 2.6 min on 16 vCPUs (Intel Xeon).", "Together these used 5.9 vCPU-hours."]}}